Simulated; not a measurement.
{"formula": "SrMgNi", "space_group": "Immm", "property": "relaxed structure and formation energy", "method": {"name": "r²SCAN", "program": "dft", "known_error": "On alloys and other crystals with few anions or none in our tests, it missed measured formation enthalpies by 0.05 eV per atom and volumes by 1.5% on average. Its competing phases and elements may have used any of our builds. Put on one zero, their energies agreed within 0.13 meV per atom in nine of ten, but about one magnetic run in fifty ended in another state."}, "notes": ["A learned potential took the relaxation's first steps, and DFT finished it. No distortion of lower symmetry was looked for, except any that an order of spins or orbitals brings, so the crystal may be unstable against one.", "The hull is built from a list of measured and predicted phases of these elements, in the same method. Most of those were relaxed by a learned potential and then loosely by DFT, which in a few left the potential's cell as it was.", "In our tests the cohesive energies of 22 transition metals missed by 0.4 eV per atom on average, and a compound carries its elements' errors in proportion.", "The states at the Fermi level are averaged over about 0.1 eV."], "values": {"formation_energy_eV_per_atom": 0.01, "energy_above_hull_meV_per_atom": 121, "cohesive_energy_eV_per_atom": 2.71, "band_gap_eV": 0.0, "states_at_fermi_level_per_eV_per_atom": 0.4, "unenhanced_sommerfeld_coefficient_mJ_per_K2_per_mol_of_atoms": 0.95, "density_g_per_cm3": 3.76, "volume_Å3_per_atom": 25.1, "magnetic_order": "none", "dimensions_of_bonding": 3, "is_polar": false, "nearest_neighbours_Å": {"Ni–Ni": 2.23, "Mg–Ni": 2.72, "Sr–Ni": 3.09}, "neighbours": {"Sr": "4 Ni (2 at 3.09 and 2 at 3.41 Å), 6 Mg (4 at 3.59 and 2 at 3.70 Å) and 4 Sr at 3.92 Å", "Mg": "4 Ni at 2.72 Å, 2 Mg at 2.81 and 3.54 Å and 4 Sr at 3.59 Å", "Ni": "1 Ni at 2.23 Å, 4 Mg at 2.72 Å and 4 Sr (2 at 3.09 and 2 at 3.41 Å)"}, "lowest_mixture_of_other_formulas": [{"formula": "MgNi2", "space_group": "P6_3/mmc", "share_of_atoms": 0.5, "formation_energy_eV_per_atom": -0.167, "structure_is_from": "the Materials Project"}, {"formula": "SrMg2", "space_group": "P6_3/mmc", "share_of_atoms": 0.25, "formation_energy_eV_per_atom": -0.111, "structure_is_from": "the Materials Project"}, {"formula": "Sr", "share_of_atoms": 0.25}], "energy_above_that_mixture_meV_per_atom": 121}, "structure": {"cell": {"a": 4.096, "b": 6.347, "c": 11.585}, "sites": [["Sr", "4i", 0, 0, 0.2957], ["Mg", "4g", 0, 0.2215, 0], ["Ni", "4j", 0.5, 0, 0.0964]], "relaxed_in": "r²SCAN", "before_relaxation": {"source": "a calculated one from the Alexandria database", "space_group": "Immm", "cell": {"a": 4.144, "b": 6.29, "c": 11.609}, "sites": [["Sr", "4i", 0, 0, 0.297], ["Mg", "4g", 0, 0.2242, 0], ["Ni", "4j", 0.5, 0, 0.0981]]}}, "notes_on_the_results": {"notes": ["The formation energy is relative to fcc Sr (ferromagnetic in r²SCAN, unlike the real metal; the moments lower that metal by about 8 meV per Sr atom), hcp Mg and ferromagnetic fcc Ni.", "Another structure of this formula, one built by analogy with a form of SrMgPt, in space group Pnma, lies 11 meV per atom above the crystal.", "No lower state came from starting with parallel or opposed spins."]}, "run_times": {"relaxation_and_ground_state": ["The learned potential PET-OMat, first guess at the structure, which DFT may not use (6 atoms): 8 s on 4 vCPUs (AMD EPYC).", "r²SCAN single point, 11 runs: from 5 s (6 atoms, 240 k-points, light settings) to 23 s (12 atoms, 120 k-points, spin-polarised, light settings) on 4 vCPUs, summing to 2.6 min.", "r²SCAN single point, 2 runs (12 atoms, 150 k-points, spin-polarised, light settings): 11 to 12 s each on 16 vCPUs (AMD EPYC).", "r²SCAN relaxation (6 atoms, 240 k-points, 5 steps): 21 s on 4 vCPUs (AMD EPYC).", "r²SCAN single point with band energies (6 atoms, 288 k-points, bands at 249 k-points): 8 s on 16 vCPUs (AMD EPYC).", "Together these used 21 vCPU-minutes."]}}